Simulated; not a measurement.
{"formula": "AgCuCdSiSe4", "space_group": "I-4", "property": "surface energy and band edges", "of": {"face": "(1 0 1)", "terminations": ["half a plane of Cd, with Se at 0.89 Å beneath it as cut", "half a plane of Cd, with Se at 0.72 Å beneath it as cut"]}, "method": {"name": "r²SCAN on a slab, with HSE06 for the band edges that are marked so", "program": "dft", "known_error": "In our tests on ten faces, ionisation energies were on average 0.4 eV off in HSE06 and 0.8 in r²SCAN, and up to 1.1 and 1.7 too low (MgO), and seven faces' affinities 0.3 and 0.4 eV off on average, and up to 0.9 and 1.2; the surface energy is untested."}, "notes": ["The cut leaves half of one plane on each side, and a face that ends in a whole plane can have very different values.", "The cut breaks 5.4 Cd–Se (2.69 Å), 2.7 Ag–Se (2.63 Å) and 2.7 Cu–Se (2.41 Å) bonds per nm², for the two new faces together.", "The slab's two sides differ, so its energy and stress are their means, and any pair of numbers is in the order of the terminations.", "The slab is bare and stoichiometric. A learned potential (PET-OMat) chose its cut and starting positions, from which r²SCAN relaxed it, with its middle held. A reconstruction may have been missed.", "The remaining notes are on the crystal's structure and ground state.", "r²SCAN puts Cu's and Ag's filled d levels too high, so such a compound's gap is typically 0.6 to 1.1 eV too narrow, and can close."], "caution": "Some of these results are doubtful; see the notes after them.", "structure": {"cell": {"a": 5.832, "c": 11.269}, "sites": [["Ag", "2a", 0, 0, 0], ["Cu", "2b", 0, 0, 0.5], ["Cd", "2c", 0, 0.5, 0.25], ["Si", "2d", 0, 0.5, 0.75], ["Se", "8g", 0.2054, 0.2622, 0.6265]], "relaxed_in": "r²SCAN", "starting_structure": "a calculated one from the Open Quantum Materials Database", "slab": {"atoms": 64, "thickness_A": 20.7, "surface_cell": {"a": 6.98, "b": 10.81, "gamma": 101.3}}}, "values": {"mean_surface_energy_J_per_m2": 0.41, "ionisation_energy_eV": [5.13, 5.05], "electron_affinity_eV": [4.47, 4.39], "ionisation_energy_hse06_eV": [5.65, 5.56], "electron_affinity_hse06_eV": [4.28, 4.19], "mean_tensile_surface_stress_averaged_over_directions_N_per_m": -0.2, "outer_atoms_move_out_from_slab_middle_A": [{"Cd": -1.35}, {"Cd": -1.4}]}, "ground_state": {"method": "r²SCAN", "program": "dft", "energy_above_hull_meV_per_atom": 12, "magnetic_order": "none"}, "notes_on_the_results": {"notes": ["Relaxing forms new Ag–Cd bonds of 2.89 Å.", "It moves Cd atoms by up to 1.5 Å, so the values are of a face that has rearranged, and may no longer end as it was cut."]}, "run_times": {"this_property": ["The learned potential PET-OMat, first guess at the structure, which DFT may not use (8 atoms): 12 s on 4 vCPUs (Intel Xeon).", "The learned potential PET-OMat, screening and relaxations of candidate slabs, 3 runs (at most 128 atoms): from 64 s (1 face) to 3.6 min (14 faces) on 16 vCPUs, summing to 6.2 min.", "r²SCAN single point, 18 runs: from 19 s (32 atoms, 6 k-points, cell with vacuum) to 7.2 min (96 atoms, 25 k-points, cell with vacuum) on 16 vCPUs (AMD EPYC), summing to 32 min.", "r²SCAN single point, 3 runs: from 29 s (8 atoms, 150 k-points) to 35 s (8 atoms, 165 k-points) on 4 vCPUs (AMD EPYC), summing to 99 s.", "r²SCAN relaxation in a fixed cell, 6 runs (cell with vacuum): from 30 s (24 atoms, 16 k-points, 5 steps) to 4.2 min (64 atoms, 12 k-points, 8 steps) on 16 vCPUs (AMD EPYC), summing to 12 min.", "r²SCAN single point with band energies, 3 runs (cell with vacuum): from 84 s (32 atoms, 25 k-points, bands at 38 k-points) to 4.0 min (64 atoms, 15 k-points, bands at 17 k-points) on 16 vCPUs (AMD EPYC), summing to 8.2 min.", "r²SCAN single point with band energies, 2 runs (8 atoms, bands at 1 k-point): 9 s (75 k-points) and 11 s (5×5×5 k-mesh) on 4 vCPUs (AMD EPYC).", "HSE06 single point with band energies (8 atoms, 75 k-points, bands at 1 k-point): 32 s on 16 vCPUs (AMD EPYC).", "HSE06 single point, 2 runs (cell with vacuum): 8.8 min (24 atoms, 9 k-points) and 23 min (32 atoms, 6 k-points) on 16 vCPUs (AMD EPYC).", "HSE06 single point (48 atoms, 6 k-points, cell with vacuum): 38 min on 32 vCPUs (AMD EPYC).", "Together these used 44 vCPU-hours.", "These runs were for 4 cuts of its faces together."]}}